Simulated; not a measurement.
{"formula": "C15H24N2O4", "space_group": "P1", "property": "refractive index and optical absorption", "method": {"name": "r²SCAN+rVV10 by independent particles, moved to HSE06's gap, without excitons, local fields, phonons or spin–orbit coupling", "program": "dft", "known_error": "In our tests on three crystals of molecules or rare-gas atoms the refractive index was 6 to 9% too high, partly because their relaxed cells are denser than the measured ones."}, "notes": ["Local fields, which are strong in a molecule or a molecular ion, would lower the index most along its bonds, and can halve the birefringence, though they hardly changed a carbonate's.", "The onsets rest on HSE06's gap, which is too narrow in such crystals, and leave out excitons, which lower a real edge and so take back much of that error, or reverse it. In our two tests, that gap lay 0.3 and 0.4 eV above the measured edge of absorption.", "Coordinates of k are in the reciprocal axes of the conventional cell.", "The remaining notes are on the crystal's structure and ground state.", "In a crystal of molecules, the gap in r²SCAN+rVV10 was typically 35 to 45% narrower than by G₀W₀ in our tests."], "caution": "The crystal's structure or ground state is in some doubt; see the notes after the results.", "structure": {"cell": {"a": 5.097, "b": 5.411, "c": 13.987, "alpha": 86.77, "beta": 81.59, "gamma": 70.17}, "sites": [["C", "1a", 0, 0, 0], ["C", "1a", -0.0895, 0.517, 0.7204], ["C", "1a", -0.0625, 0.6435, 0.6213], ["C", "1a", 0.0676, 0.2953, 0.1187], ["C", "1a", 0.4405, 0.9683, 0.6366], ["C", "1a", 0.5417, 0.3941, 0.9417], ["C", "1a", 0.6327, 0.1486, 0.8987], ["C", "1a", 0.6781, 0.4419, 0.0141], ["C", "1a", 0.6597, 0.7404, 0.579], ["C", "1a", 0.7087, 0.8125, 0.4713], ["C", "1a", 0.7145, 0.0934, 0.4557], ["C", "1a", 0.863, 0.9511, 0.9281], ["C", "1a", 0.9105, 0.2452, 0.0436], ["C", "1a", 0.9305, 0.9824, 0.2429], ["C", "1a", 0.9467, 0.2594, 0.2235], ["H", "1a", 0.0109, 0.8098, 0.6255], ["H", "1a", 0.0701, 0.497, 0.112], ["H", "1a", 0.095, 0.501, 0.5716], ["H", "1a", 0.0821, 0.2697, 0.3572], ["H", "1a", 0.1807, 0.8475, 0.023], ["H", "1a", 0.1363, 0.5034, 0.2771], ["H", "1a", 0.1102, 0.4524, 0.7501], ["H", "1a", 0.2865, 0.1636, 0.1075], ["H", "1a", 0.3439, 0.1835, 0.2651], ["H", "1a", 0.2557, 1.0591, 0.6], ["H", "1a", 0.2878, 0.9023, 0.4458], ["H", "1a", 0.3645, 0.5489, 0.9178], ["H", "1a", 0.3692, 0.9039, 0.708], ["H", "1a", 0.493, 0.5814, 0.4262], ["H", "1a", 0.5249, 0.1123, 0.8425], ["H", "1a", 0.5269, 0.82, 0.3473], ["H", "1a", 0.5306, 0.1209, 0.6464], ["H", "1a", 0.6085, 0.6337, 0.0476], ["H", "1a", 0.5807, 0.5746, 0.5809], ["H", "1a", 0.7381, 0.4058, 0.2411], ["H", "1a", 0.7539, 0.6517, 0.7723], ["H", "1a", 0.8472, 0.3443, 0.7168], ["H", "1a", 0.9342, 0.7589, 0.8953], ["H", "1a", 0.9102, 0.6764, 0.4388], ["O", "1a", 0.1512, 0.8076, 0.2634], ["O", "1a", 0.4978, 0.2655, 0.4317], ["O", "1a", 0.7015, 0.9495, 0.2359], ["O", "1a", 0.9369, 0.1321, 0.4691], ["N", "1a", 0.1386, 0.3071, 0.2852], ["N", "1a", 0.4885, 0.7775, 0.4199]], "relaxed_in": "r²SCAN+rVV10", "starting_structure": "a measured one from the Crystallography Open Database"}, "values": {"refractive_index_at_long_wavelengths": 1.67, "electronic_permittivity": 2.78, "refractive_index_at_589_nm": 1.69, "refractive_index_at_589_nm_by_polarisation": {"at 44° from c": 1.58, "at 24° from b": 1.72, "at 37° from a": 1.77}, "birefringence_at_long_wavelengths": 0.176, "birefringence_at_589_nm": 0.194, "abbe_number": 38, "onset_of_direct_absorption_at_1_per_μm_eV": 5.27, "onset_above_band_gap_eV": 0.14, "onset_of_direct_absorption_at_10_per_μm_eV": 5.52, "direct_absorption_at_589_nm_per_μm": 0, "efficiency_of_an_ideal_solar_cell_0.5_μm_thick_by_direct_absorption_percent": 0.0}, "ground_state": {"method": "r²SCAN+rVV10", "program": "dft", "energy_above_hull_meV_per_atom": 94, "magnetic_order": "none"}, "notes_on_the_results": {"notes": ["Every transition is moved up by 0.82 eV, which makes the least direct gap 5.27 eV, as in HSE06. The band gap in HSE06 is 5.13 eV, and without phonons nothing is absorbed between the two.", "The transition across r²SCAN+rVV10's least direct gap, at the zone-boundary point k = (0.5, 0.5, 0), is allowed: its Kane energy 2|p|²/m is 1.10 eV, as a mean over polarisations.", "Some polarisation reaches 1 per μm at 5.27 eV, and at 5.52 eV all of them do, a spread of 0.25 eV. The first polarisation lies at 44° from a and the last at 50° from a, 87° apart.", "Up to 12 eV, the mean ε₂, smoothed by 0.1 eV, has peaks of 3.3 at 5.9 eV and 2.5 at 7.5 eV.", "The remaining notes are on the crystal's structure and ground state.", "The crystal's relaxation moved far from the starting structure.", "Its volume ends 7% smaller than in the measured structure from which it began. The calculation leaves out thermal and zero-point expansion."]}, "run_times": {"this_property": ["HSE06 single point with band energies (45 atoms, 18 k-points, bands at 7 k-points): 19 s on 16 vCPUs (AMD EPYC).", "r²SCAN+rVV10 single point with independent-particle optics (45 atoms, 50 k-points, 156 bands, k·p interpolation between the k-points): 59 s on 16 vCPUs (Intel Xeon).", "r²SCAN+rVV10 single point with independent-particle optics (45 atoms, 50 k-points, 1 k-point for the optics, 64 empty bands): 32 s on 16 vCPUs (AMD EPYC).", "Together these used 29 vCPU-minutes."]}}